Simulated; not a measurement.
{"formula": "AgCrZrS4", "space_group": "P2/m", "property": "altermagnetism and spin splitting", "method": {"name": "r²SCAN", "program": "dft", "known_error": "Its classing of a given order agreed with a second analysis for all 137 antiferromagnets in our tests, so it is as sure as the calculated order and structure."}, "notes": ["The remaining notes are on the crystal's structure and ground state.", "r²SCAN can choose the wrong magnetic order, or give one to a crystal that really has none."], "caution": "The crystal's structure or ground state is in some doubt; see the notes after the results.", "values": {"is_altermagnet": false, "largest_spin_moment_within_a_sphere_μB": 2.78}, "structure": {"cell": {"a": 6.176, "b": 3.613, "c": 6.457, "beta": 91.18}, "sites": [["Ag", "1a", 0, 0, 0], ["Cr", "1c", 0, 0, 0.5], ["Zr", "1h", 0.5, 0.5, 0.5], ["S", "2m", 0.319, 0, 0.2775], ["S", "2n", 0.1568, 0.5, 0.7141]], "relaxed_in": "r²SCAN", "starting_structure": "a calculated one from the Materials Project"}, "ground_state": {"method": "r²SCAN", "program": "dft", "energy_above_hull_meV_per_atom": 28, "magnetic_order": "antiferromagnetic"}, "notes_on_the_results": {"notes": ["In the calculated order, spins are parallel out to 3.61 Å, and opposed in all of the Cr–Cr pairs at 6.18 Å and in all at 6.46 Å. The real crystal's pattern can be another.", "It isn't an altermagnet, since a translation takes one spin's atoms to the other's, which makes the two spins' bands the same at every k-point. None of the orders that were searched is one.", "The remaining notes are on the crystal's structure and ground state.", "Another structure of this formula, one from the Materials Project in space group Imma, lies 23 meV per atom below the crystal.", "Without a U, the gap in r²SCAN of a compound with moments on an open d shell can be several times too narrow."]}}